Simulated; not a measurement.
{"formula": "SnSe2", "space_group": "P-3m1", "property": "point defect", "of": {"defect": "Sn on Se's site"}, "method": {"name": "r²SCAN+rVV10 supercell at one k-point, searched from several starting structures in PBEsol, corrected for its size, and set against HSE06's band edges", "program": "VASP 6.6.1, with our DFT code for the band edges and the permittivity, and pydefect 0.10.1 for the correction", "known_error": "This sort of defect wasn't checked systematically, but donors' levels deeper than 0.1 eV were 0.4 eV from measured ones on average, and anion vacancies' 0.6 eV; formation energies were 0.5 eV off for Schottky and Frenkel pairs, nearly all in halides, and a like calculation of neutral oxygen vacancies was 0.8 eV off."}, "notes": ["Charges from +4 to −2 were calculated, in a supercell of 54 atoms whose images lie 11.5 Å apart. There, at one mean-value k-point, away from Γ, VASP relaxed 15 defect structures with PBEsol, and then, with r²SCAN+rVV10, the best at each charge that the defect held. A relaxation stops, often at its first step in the second functional, once it is predicted to gain under 4 meV more in the first or 8 meV in the second, and that gain is counted. One that runs out of steps may have up to 50 meV left. The size correction (after Kumagai and Oba) uses a static permittivity of 8 to 21 by axis."], "caution": "Some of these results are doubtful; see the notes after them.", "values": {"host_band_gap_eV": 1.3, "stable_charges": [4, 2, 1], "further_charges_may_be_stable": true, "transition_levels": [{"charges": "+4/+2", "above_valence_band_eV": 0.94, "below_conduction_band_eV": 0.36}, {"charges": "+2/+1", "above_valence_band_eV": null, "below_conduction_band_eV": null}], "formation_energy_with_fermi_level_at_valence_band_top_eV": {"+4": -2.18, "+2": -0.3, "+1": null}, "formation_energy_with_fermi_level_in_mid_gap_eV": null, "growth_for_these_energies": {"favours_the_defect": "most", "chemical_potentials_from_elements_at_0_K_eV": {"Sn": -0.58, "Se": -0.37}, "in_equilibrium_with": ["solid SnSe from the Materials Project"]}, "opposite_growth": {"chemical_potentials_from_elements_at_0_K_eV": {"Sn": -1.33, "Se": 0.0}, "in_equilibrium_with": ["elemental Se"], "adds_to_formation_energy_eV": 1.12}}, "structure": {"cell": {"a": 3.825, "c": 6.232}, "sites": [["Sn", "1a", 0, 0, 0], ["Se", "2d", "1/3", "2/3", 0.2529]], "relaxed_in": "r²SCAN+rVV10", "starting_structure": "a measured one from the Crystallography Open Database"}, "ground_state": {"method": "r²SCAN+rVV10", "program": "our DFT code", "energy_above_hull_meV_per_atom": 0, "magnetic_order": "none"}, "notes_on_the_results": {"notes": ["Aligned by the mean electrostatic potential, HSE06's valence-band top lies 0.24 eV below r²SCAN+rVV10's, and its conduction-band bottom 0.16 eV above r²SCAN+rVV10's, whose gap is 0.90 eV with the supercell's settings. These values leave out spin–orbit coupling, which narrows the ground state's gap by 0.03 eV. Unless it is said below, a deep level stays put while those edges move, so its depth changes by that edge's shift.", "The level (+4/+2) is where those two charges cross, but the charge +3 may be stable between them, since no state was found that holds its electron, but with a calculated band mass of 0.34 free-electron masses that would be bound too tightly for a hydrogen-like model. The charge of +2 may not be stable at all, since the state at a charge of +3 may lie lower. The level (+2/+1) isn't settled: at a charge of +1, not every starting structure settled in the search for a distortion that traps its electron. It isn't known whether the defect can turn negative.", "At a charge of +2, it has 3 Se at 2.71 to 2.91 Å and 2 Sn at 3.17 to 3.26 Å, where Se had 3 Sn at 2.71 Å, and lies 1.1 Å off the site. At a charge of +4, it has 3 Se at 2.72 Å, where Se had 3 Sn at 2.71 Å, and lies 1.3 Å off the site.", "These further numbers aren't settled. With a calculated band mass of 0.34 free-electron masses, a hydrogen-like model would bind the electron at a charge of +3 by roughly 0.32 eV, though it doesn't hold for so tight an orbit. With a calculated band mass of 0.34 free-electron masses, a hydrogen-like model would bind the electron at a charge of +1 by roughly 0.08 eV.", "Whether a charge more negative than +1 is stable isn't known, since that turns on an energy that this method can't give.", "These numbers aren't settled, and are only for information. With the Fermi level at the valence-band top, the formation energy came out at 0.93 eV or less at a charge of +1 and 2.21 eV or less at 0. A bound isn't a run's energy, but that of the next charge with a weakly bound carrier added. In mid-gap the formation energy came out at 0.42 eV.", "With the Fermi level less than 0.55 eV above the valence-band top its energy is below zero, so it would form until it had pushed the Fermi level back.", "No charge more positive than +4 was calculated, though it may reach one, so a level may be missing, and the formation energy too high. Only the nearest neighbours are listed, so longer bonds may be left out.", "The remaining notes are on the crystal's structure and ground state.", "At its size, the gap in r²SCAN+rVV10 is typically 20 to 40% too narrow, by our tests, and can be under half the real one."]}, "run_times": {"this_property": ["Our DFT code, r²SCAN single point, 2 runs (3 atoms): 4 s (144 k-points) and 5 s (576 k-points) on 4 vCPUs (AMD EPYC).", "Our DFT code, r²SCAN single point with band energies, 4 runs (3 atoms): from 4 s (320 k-points, bands at 36 k-points) to 6 s (320 k-points, bands at 192 k-points) on 4 vCPUs (AMD EPYC), summing to 19 s.", "Our DFT code, HSE06 single point with band energies (3 atoms, 240 k-points, bands at 5 k-points): 42 s on 16 vCPUs (AMD EPYC).", "Our DFT code, r²SCAN DFPT Γ-point phonons, permittivity and Born charges with their ground state (3 atoms, 320 k-points, 320-point k-mesh for the density and further k-points of its own for the field's response): 48 s on 4 vCPUs (AMD EPYC).", "pydefect, finite-size charge corrections, 14 runs: 2 to 3 s each on 4 vCPUs (AMD EPYC), summing to 31 s.", "Its runs, timed or not, include those on the perfect crystal, and any on an element, but not those behind its hull of competing phases."]}}